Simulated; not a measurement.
{"formula": "Ti3W", "space_group": "Cmcm", "property": "Bader charges", "method": {"name": "r²SCAN, with Bader's analysis of the density", "program": "our DFT code", "known_error": "In our tests on over 100 crystals, our DFT code's and VASP's mean charges of an element differed by 0.01 e in the median, and by about 0.3 e at most, in perchlorates, where our DFT code's match a calculation with all the electrons."}, "notes": ["Sites are numbered by element in the order of the structure's list, and are given only where an element's atoms differ by 0.05 e or more.", "A Bader charge is not an oxidation state: in a salt it's usually smaller, and in an alloy it also counts how the atoms share the space.", "Our own script averages the atoms' charges, and gives any maximum of the density on a bond between two like atoms of a non-metal or metalloid to those atoms.", "Electrons between the atoms, as in an electride, count as an atom's unless the density has a maximum there.", "The values leave out spin–orbit coupling."], "values": {"mean_charges_e": {"Ti": 0.74, "W": -2.22}, "charges_of_unlike_sites_e": {"Ti1": 0.49, "Ti2": 0.86}, "mean_basin_volumes_Å3": {"Ti": 12.9, "W": 27.4}}, "structure": {"cell": {"a": 6.665, "b": 8.966, "c": 4.426}, "sites": [["Ti", "4c", 0, 0.1187, 0.25], ["Ti", "8g", 0.2273, 0.3778, 0.25], ["W", "4c", 0, 0.6369, 0.25]], "relaxed_in": "r²SCAN", "starting_structure": "a calculated one from the Open Quantum Materials Database"}, "ground_state": {"method": "r²SCAN", "program": "our DFT code", "energy_above_hull_meV_per_atom": 101, "magnetic_order": "none"}, "notes_on_the_results": {"notes": ["The remaining notes are on the crystal's structure and ground state.", "Another structure of this formula, one from Alexandria in space group P2_1/m, lies 32 meV per atom below the crystal."]}, "run_times": {"this_property": ["Our DFT code, r²SCAN single point with Bader charges (8 atoms, 648 k-points): 24 s on 4 vCPUs (AMD EPYC)."]}}